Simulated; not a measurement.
{"material": "amorphous SiO₂/largely crystalline HfO₂ with an oxide layer of 75% Sm and 25% Ta", "family": "dipole layers between amorphous silica and largely crystalline hafnia", "design": {"dopant": "Sm", "codopant": "Ta", "share": 25}, "added_cations_1e14_per_cm2": {"Sm": 5.44, "Ta": 1.81}, "method": "Learned potentials made this structure. NEP89 quenched the two films, and PET-MAD relaxed them, and then, with every mass set to 25 u, melted the middle of the stack at 5000 K, held it at 3200 K for 4.5 ps, cooled it to 1400 K in 9 ps and then to 100 K, and relaxed it. r²SCAN in our DFT code at 500 eV (PAW, Γ point, dipole correction) then relaxed it for up to 12 steps, towards 0.12 eV/Å. Atoms tagged 0 stayed where the potentials put them, and those tagged 2 moved as one body. The undoped stacks' and crystalline oxides' values were calculated beforehand in our DFT code, with the same PAW files. A threshold shift is the vacuum step of a blank, which is the same stack with a layer of HfO₂, less this stack's. The learned potential is poor for open 4f shells, so it melted Y in place of Sm, and only the DFT relaxation tells the two apart. There Sm is trivalent, with its 4f electrons held in the core, so their levels are left out of the gap.", "check_against_measurements": "This method missed its check: for six elements, differences between mean shifts were 0.32 V off, where 0.25 was allowed and predicting no change gives 0.44. That supports a large change's direction, and not its size. The other quantities are unchecked. No measured shift was compared for Sm.", "limits": "There is no silicon channel, gate metal or fixed charge, and the layer was put at the interface by hand. The potentials have no explicit long-range electrostatics. PET-MAD's energies favour large dipoles more than r²SCAN's do, so it probably exaggerates differences between layers. The slab's free faces can set its gap. The melt's height is fixed by an assumed volume for each oxide, which the added thickness mostly repeats.", "note": "This is one small glass. Its step scatters from glass to glass by 0.6 to 1.2 V, depending on the layer, so only the mean of many is a prediction. A state's shares are as our DFT code divides it among the atoms, and another division would give other shares.", "caution": "Some of these results are doubtful; see the notes after them.", "zero_of_the_shifts": "The blank only adds HfO₂ to HfO₂, which should shift nothing, yet its vacuum step lies 0.26 ± 0.05 V from that of the stack with no layer, for an unknown cause. So the zero of these shifts is unsure by about that much, and those from the blank were mostly more negative than the measured ones.", "threshold_shift_of_all_cells_V": {"mean": -0.351, "standard_error": 0.07, "cells": 128, "mean_from_the_stack_with_no_layer": -0.087}, "r2SCAN": {"vacuum_step_hafnia_less_silica_eV": -0.458, "slab_gap_eV": 3.568, "highest_filled_state_shares": {"Si": 0.0, "O": 0.96, "Hf": 0.04, "Ta": 0.0, "Sm": 0.0}, "lowest_empty_state_shares": {"Si": 0.0, "O": 0.35, "Hf": 0.13, "Ta": 0.5, "Sm": 0.02}, "threshold_shift_V": -1.015, "largest_force_left_eV_per_angstrom": 0.079, "dopants": {"Sm": {"effective_coordination_number": 5.41, "oxygen_bond_angstrom": 2.323, "share_of_its_oxygens_on_Si": 0.42, "share_of_its_oxygens_on_Hf": 0.62}, "Ta": {"effective_coordination_number": 5.63, "oxygen_bond_angstrom": 1.97, "share_of_its_oxygens_on_Si": 0.09, "share_of_its_oxygens_on_Hf": 0.73}}, "Si_O_Si_bridges": 43, "oxygens_on_one_Si": 10, "O_O_bonds": 0}, "structure_from_the_learned_potentials": {"cell_angstrom": [10.5, 10.5, 29.0], "elements": "Si Si O O O O O Si O O Si O O O Si O O O Si O O Si Si O O O O Si O O O O Si O Si O Si O Si O O O O O Si O Si Si Si O O Si Si O O O O O O Si O O O O O Si O Si Si O Si O O O O Hf O Hf Hf Hf O O O O O O Hf Hf Hf O O O Hf Hf Hf O O O O O Hf O O O O Hf Hf O O Hf O Hf O O O Hf Hf O O O Hf Hf O O Hf O Hf Hf O Hf O Hf O O O O O O O O O O O O Ta O O O Sm O Sm O Sm Ta O Sm O O O O O O O O Sm Sm", "tags": "0001110101000000110010010001101100011110110111111000000001011011000101102221221221121121121221121121222211112222121212121211112221221111111122221111111111111111111111", "positions_angstrom": [[7.484, 8.54, 5.981], [7.099, 0.85, 5.97], [1.597, 6.34, 5.639], [6.038, 0.873, 12.273], [7.624, 4.829, 12.238], [8.342, 0.298, 11.506], [4.735, 9.194, 8.648], [2.218, 10.193, 10.947], [6.748, 2.186, 5.104], [10.008, 2.085, 10.983], [2.865, 2.581, 6.106], [6.34, 3.605, 7.214], [8.898, 7.745, 6.028], [1.711, 3.65, 5.67], [1.023, 4.974, 6.281], [5.766, 0.5, 6.87], [3.177, 5.38, 11.423], [9.583, 2.672, 13.743], [5.43, 6.338, 5.745], [4.28, 2.982, 5.466], [7.206, 2.579, 10.7], [6.027, 9.98, 8.12], [9.657, 0.68, 7.8], [1.563, 3.248, 9.85], [5.428, 6.012, 7.36], [2.886, 7.628, 7.596], [1.308, 4.886, 7.883], [7.133, 4.906, 13.81], [1.152, 6.455, 10.242], [9.919, 5.189, 6.089], [6.529, 0.28, 9.492], [8.561, 5.105, 14.656], [6.574, 5.019, 7.997], [10.076, 2.051, 8.594], [5.82, 3.424, 5.673], [2.689, 0.971, 10.008], [6.907, 0.979, 10.905], [6.674, 3.442, 14.432], [1.707, 6.06, 11.743], [6.456, 7.503, 5.315], [4.074, 3.211, 9.995], [9.896, 4.581, 9.567], [7.07, 8.876, 7.53], [1.929, 7.279, 12.774], [6.739, 4.108, 11.041], [6.594, 4.867, 9.615], [9.202, 3.647, 14.938], [3.855, 3.939, 11.442], [9.782, 0.472, 10.684], [3.097, 2.569, 7.706], [2.08, 8.963, 5.51], [1.762, 10.338, 6.34], [2.645, 7.499, 5.991], [8.332, 1.097, 6.99], [2.472, 10.2, 7.784], [7.482, 9.965, 5.17], [10.321, 6.966, 8.04], [2.544, 8.893, 10.011], [4.007, 6.961, 5.302], [0.45, 5.754, 8.996], [3.19, 2.924, 12.515], [2.395, 1.121, 5.586], [9.473, 10.319, 9.185], [5.382, 4.132, 11.913], [0.201, 0.15, 6.67], [9.241, 6.435, 6.918], [7.943, 5.784, 7.61], [10.467, 3.069, 9.769], [3.154, 8.936, 8.518], [0.591, 10.238, 11.25], [2.843, 2.423, 9.306], [5.884, 4.93, 5.017], [5.628, 4.109, 21.966], [5.63, 7.61, 21.96], [8.156, 0.616, 22.16], [7.662, 7.643, 19.098], [8.153, 7.614, 22.157], [4.371, 0.609, 23.544], [0.931, 0.618, 19.723], [9.621, 4.112, 23.555], [2.901, 7.606, 22.15], [1.626, 5.954, 20.415], [4.224, 2.707, 16.861], [0.381, 0.622, 21.962], [0.494, 0.982, 16.914], [9.509, 2.016, 19.182], [4.373, 4.107, 23.549], [7.954, 0.54, 19.404], [3.344, 8.959, 17.688], [5.661, 2.361, 23.923], [7.285, 5.838, 20.226], [0.377, 4.11, 21.972], [9.622, 7.612, 23.544], [6.244, 2.976, 16.594], [8.183, 3.983, 19.74], [3.222, 2.355, 23.978], [6.996, 1.259, 17.726], [7.282, 2.299, 20.339], [0.413, 9.364, 23.906], [5.077, 9.956, 17.628], [1.79, 9.36, 22.439], [0.379, 7.608, 21.962], [2.905, 0.612, 22.153], [3.223, 9.357, 23.964], [10.047, 4.396, 18.75], [10.163, 2.701, 17.41], [3.259, 4.801, 16.87], [7.834, 9.301, 17.756], [8.472, 5.867, 23.977], [9.625, 0.613, 23.547], [5.632, 0.62, 21.964], [1.786, 2.36, 22.452], [2.58, 0.325, 18.509], [5.661, 9.36, 23.911], [7.272, 9.287, 20.257], [7.038, 5.862, 22.449], [1.613, 4.281, 19.405], [8.153, 4.113, 22.169], [1.584, 5.727, 17.758], [3.223, 5.862, 23.975], [1.001, 7.674, 19.597], [7.04, 9.364, 22.447], [5.924, 1.083, 15.251], [8.502, 2.703, 16.093], [4.581, 6.458, 19.925], [5.709, 7.175, 18.505], [4.37, 7.607, 23.539], [1.785, 5.857, 22.451], [8.474, 9.363, 23.975], [2.645, 1.33, 16.702], [0.412, 5.864, 23.923], [7.037, 2.363, 22.454], [3.26, 7.732, 19.383], [1.304, 8.551, 17.831], [8.307, 10.343, 15.376], [1.647, 2.451, 20.276], [6.049, 8.554, 15.581], [2.852, 9.844, 15.922], [3.7, 4.885, 19.078], [9.791, 10.101, 19.118], [8.474, 2.362, 23.983], [5.661, 5.861, 23.916], [0.413, 2.359, 23.926], [2.902, 4.108, 22.166], [6.573, 10.173, 16.477], [2.512, 5.167, 15.08], [5.336, 4.921, 16.558], [3.909, 7.12, 16.506], [2.153, 7.464, 14.839], [0.034, 4.083, 15.784], [7.781, 1.256, 13.838], [1.558, 9.385, 20.424], [9.988, 6.078, 16.882], [5.954, 6.751, 16.227], [7.685, 6.702, 17.037], [4.06, 1.11, 13.47], [3.007, 10.234, 12.329], [0.118, 7.684, 15.633], [1.772, 3.144, 17.584], [9.626, 7.233, 18.851], [0.776, 4.927, 12.395], [6.252, 6.136, 14.4], [2.472, 1.854, 14.808], [7.274, 3.917, 18.068], [9.957, 9.478, 16.821], [1.466, 3.573, 13.821]]}, "structure_after_r2SCAN": {"cell_angstrom": [10.5, 10.5, 29.0], "elements": "Si Si O O O O O Si O O Si O O O Si O O O Si O O Si Si O O O O Si O O O O Si O Si O Si O Si O O O O O Si O Si Si Si O O Si Si O O O O O O Si O O O O O Si O Si Si O Si O O O O Hf O Hf Hf Hf O O O O O O Hf Hf Hf O O O Hf Hf Hf O O O O O Hf O O O O Hf Hf O O Hf O Hf O O O Hf Hf O O O Hf Hf O O Hf O Hf Hf O Hf O Hf O O O O O O O O O O O O Ta O O O Sm O Sm O Sm Ta O Sm O O O O O O O O Sm Sm", "tags": "0001110101000000110010010001101100011110110111111000000001011011000101102221221221121121121221121121222211112222121212121211112221221111111122221111111111111111111111", "positions_angstrom": [[7.484, 8.54, 5.981], [7.099, 0.85, 5.97], [1.597, 6.34, 5.639], [6.066, 0.761, 12.153], [7.743, 4.654, 12.207], [8.391, 0.231, 11.411], [4.735, 9.194, 8.648], [2.223, 10.108, 10.946], [6.748, 2.186, 5.104], [10.118, 2.024, 10.97], [2.865, 2.581, 6.106], [6.34, 3.605, 7.214], [8.898, 7.745, 6.028], [1.711, 3.65, 5.67], [1.023, 4.974, 6.281], [5.766, 0.5, 6.87], [3.25, 5.228, 11.325], [9.61, 2.384, 13.577], [5.43, 6.338, 5.745], [4.28, 2.982, 5.466], [7.285, 2.52, 10.599], [6.027, 9.98, 8.12], [9.657, 0.68, 7.8], [1.614, 3.226, 9.825], [5.428, 6.012, 7.36], [2.886, 7.628, 7.596], [1.308, 4.886, 7.883], [7.187, 4.605, 13.758], [1.242, 6.426, 10.184], [9.919, 5.189, 6.089], [6.587, 0.262, 9.431], [8.606, 4.723, 14.654], [6.574, 5.019, 7.997], [10.076, 2.051, 8.594], [5.82, 3.424, 5.673], [2.644, 0.912, 10.017], [6.961, 0.94, 10.833], [6.732, 3.113, 14.321], [1.811, 5.969, 11.657], [6.456, 7.503, 5.315], [4.152, 3.05, 9.989], [9.928, 4.561, 9.58], [7.07, 8.876, 7.53], [2.095, 7.197, 12.639], [6.825, 4.032, 10.996], [6.617, 4.847, 9.609], [9.197, 3.22, 14.857], [3.953, 3.806, 11.424], [9.849, 0.426, 10.648], [3.097, 2.569, 7.706], [2.08, 8.963, 5.51], [1.762, 10.338, 6.34], [2.645, 7.499, 5.991], [8.332, 1.097, 6.99], [2.472, 10.2, 7.784], [7.482, 9.965, 5.17], [10.321, 6.966, 8.04], [2.529, 8.834, 9.986], [4.007, 6.961, 5.302], [0.459, 5.747, 8.988], [3.308, 2.79, 12.504], [2.395, 1.121, 5.586], [9.548, 10.277, 9.152], [5.477, 4.037, 11.884], [0.201, 0.15, 6.67], [9.241, 6.435, 6.918], [7.943, 5.784, 7.61], [10.516, 3.052, 9.767], [3.154, 8.936, 8.518], [0.603, 10.147, 11.271], [2.868, 2.353, 9.302], [5.884, 4.93, 5.017], [5.587, 3.574, 21.796], [5.589, 7.075, 21.789], [8.115, 0.081, 21.99], [7.7, 7.167, 18.996], [8.112, 7.079, 21.987], [4.331, 0.074, 23.373], [0.915, 0.084, 19.544], [9.58, 3.577, 23.385], [2.861, 7.072, 21.98], [1.703, 5.446, 20.279], [4.27, 2.311, 16.714], [0.34, 0.088, 21.791], [0.529, 0.591, 17.108], [9.407, 1.592, 19.13], [4.332, 3.573, 23.378], [7.874, 0.073, 19.321], [3.411, 8.651, 17.657], [5.62, 1.827, 23.753], [7.288, 5.342, 20.071], [0.336, 3.575, 21.802], [9.581, 7.078, 23.374], [6.3, 2.577, 16.486], [8.244, 3.472, 19.657], [3.181, 1.82, 23.807], [7.017, 0.868, 17.608], [7.187, 1.854, 20.179], [0.372, 8.829, 23.736], [5.172, 9.55, 17.651], [1.749, 8.825, 22.268], [0.338, 7.074, 21.791], [2.865, 0.078, 21.982], [3.182, 8.823, 23.794], [10.153, 3.922, 18.729], [10.102, 2.314, 17.389], [3.28, 4.526, 16.783], [7.783, 8.882, 17.68], [8.431, 5.333, 23.806], [9.584, 0.079, 23.376], [5.591, 0.085, 21.794], [1.745, 1.825, 22.281], [2.684, -0.079, 18.419], [5.62, 8.826, 23.74], [7.213, 8.778, 20.13], [6.997, 5.327, 22.278], [1.702, 3.749, 19.328], [8.112, 3.578, 21.999], [1.614, 5.431, 17.738], [3.182, 5.328, 23.804], [1.111, 7.098, 19.313], [6.999, 8.829, 22.277], [5.964, 0.724, 15.184], [8.525, 2.153, 15.9], [4.629, 6.017, 19.824], [5.756, 6.705, 18.38], [4.329, 7.072, 23.368], [1.744, 5.322, 22.281], [8.433, 8.828, 23.805], [2.66, 1.02, 16.646], [0.371, 5.33, 23.752], [6.996, 1.829, 22.283], [3.339, 7.29, 19.231], [1.393, 8.158, 17.624], [8.282, 9.856, 15.275], [1.626, 1.907, 20.121], [5.97, 8.178, 15.492], [3.004, 9.543, 15.832], [3.768, 4.45, 18.948], [9.7, 9.665, 19.058], [8.433, 1.827, 23.812], [5.62, 5.326, 23.745], [0.372, 1.824, 23.755], [2.861, 3.574, 21.996], [6.572, 9.76, 16.398], [2.455, 4.878, 15.034], [5.394, 4.519, 16.465], [3.945, 6.689, 16.467], [2.239, 7.316, 14.775], [0.026, 3.596, 15.729], [7.853, 0.861, 13.752], [1.53, 8.838, 20.226], [9.986, 5.673, 16.654], [5.96, 6.378, 16.178], [7.718, 6.363, 16.914], [4.132, 0.905, 13.526], [3.03, 10.063, 12.306], [0.118, 7.343, 15.425], [1.802, 2.816, 17.47], [9.673, 6.841, 18.673], [0.83, 4.873, 12.287], [6.288, 5.806, 14.335], [2.34, 1.523, 14.77], [7.548, 3.484, 17.852], [9.917, 9.066, 16.737], [1.414, 3.323, 13.674]]}, "notes_on_the_results": {"known_limit": "Where our DFT code holds a lanthanide's 4f shell in the core, it uses pslibrary's PAW files with an added f projector. That projector was set by agreement with VASP, so a repeat in VASP isn't wholly independent. "}, "run_times": ["melt and quench of 2 cells with the learned potential PET-MAD, 64 runs (166 atoms): 3,091 to 5,809 s each on 4 vCPUs (AMD EPYC, Intel Xeon).", "r²SCAN relaxation in our DFT code, 128 runs (166 atoms): 147 to 1,119 s each on 16 vCPUs (AMD EPYC, Intel Xeon).", "HSE06 single point in our DFT code, 4 runs (166 atoms): 480 to 665 s each on 16 vCPUs (AMD EPYC)."]}